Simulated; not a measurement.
{"formula": "WMnRh2", "space_group": "P4/mmm", "property": "relaxed structure and formation energy", "method": {"name": "r²SCAN", "program": "dft", "known_error": "On magnetic metals in our tests, it missed measured formation enthalpies by 0.08 eV per atom and volumes by 2% on average. Its competing phases and elements may have used any of our builds. Put on one zero, their energies agreed within 0.13 meV per atom in nine of ten, but about one magnetic run in fifty ended in another state."}, "notes": ["A learned potential took the relaxation's first steps, and DFT finished it. No distortion of lower symmetry was looked for, except any that an order of spins or orbitals brings, so the crystal may be unstable against one.", "The values with spin–orbit coupling rest on a further run, with no atom moved and the spins started along c. All the others leave it out.", "The hull is built from a list of measured and predicted phases of these elements, in the same method. Most of those were relaxed by a learned potential and then loosely by DFT, which in a few left the potential's cell as it was.", "In our tests the cohesive energies of 22 transition metals missed by 0.4 eV per atom on average, and a compound carries its elements' errors in proportion.", "The states at the Fermi level are averaged over about 0.1 eV.", "The formation energy is relative to bcc W, antiferromagnetic δ-Mn (lower in r²SCAN than its usual form) and fcc Rh.", "Our list of phases has no other structure of this formula, so none was compared.", "r²SCAN can give a metal moments that are too large, or that the real one lacks, and can choose the wrong order."], "structure": {"cell": {"a": 3.879, "c": 3.735}, "sites": [["W", "1a", 0, 0, 0], ["Mn", "1c", 0.5, 0.5, 0], ["Rh", "2e", 0, 0.5, 0.5]], "relaxed_in": "r²SCAN", "before_relaxation": {"source": "a calculated one from the Alexandria database", "space_group": "P4/mmm", "cell": {"a": 3.834, "c": 3.807}, "sites": [["W", "1a", 0, 0, 0], ["Mn", "1c", 0.5, 0.5, 0], ["Rh", "2e", 0, 0.5, 0.5]]}}, "values": {"formation_energy_eV_per_atom": -0.179, "energy_above_hull_meV_per_atom": 131, "cohesive_energy_eV_per_atom": 5.7, "band_gap_eV": 0.0, "states_at_fermi_level_per_eV_per_atom": 0.77, "unenhanced_sommerfeld_coefficient_mJ_per_K2_per_mol_of_atoms": 1.81, "density_g_per_cm3": 13.13, "volume_Å3_per_atom": 14.05, "magnetic_order": "ferrimagnetic", "kind_of_order_is_decided_in_this_method": true, "net_moment_μB_per_formula_unit": 2.61, "formation_energy_with_spin_orbit_eV_per_atom": -0.173, "band_gap_with_spin_orbit_eV": 0.0, "states_at_fermi_level_with_spin_orbit_per_eV_per_atom": 0.75, "dimensions_of_bonding": 3, "is_polar": false, "nearest_neighbours_Å": {"Mn–Rh": 2.69, "W–Rh": 2.69}, "neighbours": {"W": "8 Rh at 2.69 Å and 4 Mn at 2.74 Å [cuboctahedron]", "Mn": "8 Rh at 2.69 Å and 4 W at 2.74 Å [cuboctahedron]", "Rh": "4 W at 2.69 Å, 4 Mn at 2.69 Å and 4 Rh at 2.74 Å [cuboctahedron]"}, "shortest_distances_of_other_pairs_Å": {"W–W": 3.74, "Mn–Mn": 3.74}, "lowest_mixture_of_other_formulas": [{"formula": "MnRh", "space_group": "Pm-3m", "share_of_atoms": 0.5, "formation_energy_eV_per_atom": -0.42, "structure_is_from": "the Materials Project"}, {"formula": "WRh2", "space_group": "Pnma", "share_of_atoms": 0.375, "formation_energy_eV_per_atom": -0.264, "structure_is_from": "Alexandria"}, {"formula": "W", "share_of_atoms": 0.125}], "energy_above_that_mixture_meV_per_atom": 131}, "run_times": {"relaxation_and_ground_state": ["The learned potential PET-OMat, first guess at the structure, which DFT may not use (4 atoms): 12 s on 4 vCPUs (AMD EPYC).", "r²SCAN single point, 2 runs (4 atoms, spin-polarised): 7 s (150 k-points) and 25 s (768 k-points, light settings) on 4 vCPUs (AMD EPYC).", "r²SCAN relaxation (4 atoms, 686 k-points, spin-polarised, 6 steps): 21 s on 4 vCPUs (AMD EPYC).", "r²SCAN relaxation, 5 runs (spin-polarised): from 7 s (8 atoms, 320 k-points, 5 steps) to 66 s (16 atoms, 936 k-points, 5 steps) on 16 vCPUs (AMD EPYC), summing to 2.1 min.", "r²SCAN single point, 7 runs (spin-polarised): from 11 s (4 atoms, 768 k-points, light settings) to 32 s (8 atoms, 784 k-points) on 4 vCPUs (AMD EPYC), summing to 2.3 min.", "r²SCAN single point, 2 runs (16 atoms, spin-polarised): 27 s (192 k-points, light settings) and 60 s (936 k-points) on 16 vCPUs.", "r²SCAN single point with band energies (4 atoms, 3,744 k-points, bands at 322 k-points, spin-polarised): 7 s on 16 vCPUs (AMD EPYC).", "r²SCAN single point with density of states (4 atoms, 2,662 k-points, spin-polarised): 29 s on 4 vCPUs (AMD EPYC).", "r²SCAN+SOC single point with density of states (4 atoms, 2,662 k-points): 17 s on 16 vCPUs (AMD EPYC).", "Together these used 79 vCPU-minutes."]}}